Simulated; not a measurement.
{"formula": "NpICl3", "space_group": "P2_1/m", "property": "magnetic ground state among collinear orders", "method": {"name": "r²SCAN+rVV10", "program": "dft", "known_error": "On compounds of Ce, Yb and the actinides in our tests, it told rightly whether a magnet has a net moment or is an antiferromagnet in 29 of 41, and gave moments to 30 of 43 that have no magnetic order."}, "notes": ["The moments are spins alone, and a site's is that within a sphere whose radius is about 0.4 of its atom's shortest bond.", "A label such as Cl1 counts that element's sites, in the structure's order.", "The values with spin–orbit coupling rest on a further run, with no atom moved and the spins started along c. All the others leave it out.", "A partly filled 5f shell has several states in r²SCAN, and a calculation can end in one that is up to 0.1 eV per atom above the lowest, with another gap and another ranking of the magnetic orders.", "The moments on neptunium are the spins alone, without the orbital moment, which opposes the spin and is usually as large or larger. The real moments on neptunium, and their order, may be quite different, or they may vanish.", "r²SCAN puts the filled 5f levels of neptunium too high and the empty ones too low, so the real gap may be much wider than r²SCAN's, as it was by 1.5 to 2 eV in our tests of three dioxides."], "caution": "Some of these results are doubtful; see the notes after them.", "structure": {"cell": {"a": 6.187, "b": 8.281, "c": 6.504, "beta": 87.4}, "sites": [["Np", "2e", 0.0114, 0.25, 0.0059], ["I", "2e", 0.7162, 0.25, 0.6721], ["Cl", "2e", 0.2719, 0.25, 0.287], ["Cl", "4f", 0.2183, 0.503, 0.824]], "relaxed_in": "r²SCAN+rVV10", "starting_structure": "a calculated one from the Alexandria database"}, "values": {"magnetic_order": "antiferromagnetic", "kind_of_order_is_decided_in_this_method": true, "net_moment_μB_per_formula_unit": 0.0, "site_moments_μB": {"Np": [2.89, -2.89], "I": [0.08, -0.08], "Cl1": [0.05, -0.05]}, "with_spin_orbit": {"sizes_of_spin_moments_μB": {"Np": 2.75}}, "without_it_on_the_same_k_points": {"sizes_of_spin_moments_μB": {"Np": 2.89}}}, "ground_state": {"method": "r²SCAN+rVV10", "program": "dft", "energy_above_hull_meV_per_atom": 151}, "notes_on_the_results": {"notes": ["By their coarse meshes of k-points, the list's energies can be several meV off.", "Spins are parallel out to 6.19 Å, and opposed in all of the Np–Np pairs at 6.50 Å and in none at 7.33 Å. The spins form alternating (001) layers, 6.5 Å apart.", "This is the lowest state found from 19 collinear starts. The list's distances and energies, per Np, are from rougher runs with fewer k-points, on the structure relaxed from parallel spins. With the full k-points, and relaxed only where that promised a gain, this state lies 1.8 meV per Np below parallel spins. The list leaves out further states, from −0.8 up."]}}